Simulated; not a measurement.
{"formula": "Tl2BaZnF6", "space_group": "R-3", "property": "band gap", "method": {"name": "HSE06, without phonons or spin–orbit coupling, but for the values that name the coupling", "program": "dft", "known_error": "In our tests on ten halides of Tl or Pb, HSE06 without spin–orbit coupling missed the measured gap by 0.3 eV on average, either way."}, "notes": ["The change that spin–orbit coupling makes to the gap is from HSE06 made self-consistent with it.", "In our tests on five halides of Tl or Pb, HSE06's gap with the coupling was 0.4 to 1.0 eV narrower than the measured one.", "Coordinates of k are in the reciprocal axes of the conventional cell."], "values": {"band_gap_eV": 5.31, "gap_type": "indirect", "valence_top_at": "zone-boundary point k = (0, 0, 1.5)", "conduction_bottom_at": "zone-boundary point k = (0, 0.5, 1)", "least_direct_gap_eV": 5.4, "least_direct_gap_at": "zone-boundary point k = (0, 0.5, 1)", "band_gap_with_spin_orbit_eV": 5.14, "least_direct_gap_with_spin_orbit_eV": 5.23}, "structure": {"cell": {"a": 6.611, "c": 14.367}, "sites": [["Tl", "6c", 0, 0, 0.2669], ["Ba", "3a", 0, 0, 0], ["Zn", "3b", 0, 0, 0.5], ["F", "18f", 0.0617, 0.4586, 0.253]], "relaxed_in": "r²SCAN", "starting_structure": "a calculated one from the Alexandria database"}, "ground_state": {"method": "r²SCAN", "program": "dft", "energy_above_hull_meV_per_atom": 65, "band_gap_eV": 4.58, "band_gap_with_spin_orbit_eV": 4.4, "magnetic_order": "none"}, "run_times": {"this_property": ["HSE06 single point with band energies, 2 runs (10 atoms, 3×3×3 k-mesh): 11 s (bands at 3 k-points) and 16 s (bands at 2 k-points) on 16 vCPUs (Intel Xeon).", "HSE06+SOC single point with band energies (10 atoms, 3×3×3 k-mesh, bands at 2 k-points): 35 s on 16 vCPUs (AMD EPYC).", "Together these used 17 vCPU-minutes."]}}